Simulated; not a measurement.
{"step": "Si–H + H on an anion → bare Si + H₂, in a cell of charge +1", "site": "a dangling bond on Si, backed by two Si and one Ge", "place": "0.6 Å into the Si₀.₅Ge₀.₅ from interface 4, the lower (001) face of Si₀.₅Ge₀.₅ under SiO₂", "stack": "HfO₂/SiO₂ on Si₀.₅Ge₀.₅(001)", "series": ["H that takes the H off one passivated site (at H116, a dangling bond on Si, backed by two Si and one Ge) in a stack of HfO₂/SiO₂ on Si₀.₅Ge₀.₅(001), by that H", "the step X–H + H on an anion → bare X + H₂, in a cell of charge +1 (X is the site's own atom), at the dangling bonds in a stack of HfO₂/SiO₂ on Si₀.₅Ge₀.₅(001)", "X–H + H on an anion → bare X + H₂, in a cell of charge +1 (X is the site's own atom), at the dangling bond that H116 leaves in a stack of HfO₂/SiO₂ on Si(001), and in stacks of the same bonding, by the channel's share of Ge"], "model": "The clean cell has 289 atoms and is 10.9 × 10.9 Å in the plane. It repeats 16 Å of Si₀.₅Ge₀.₅, 6 Å of amorphous SiO₂, 10 Å of amorphous HfO₂ and 6 Å of amorphous SiO₂, with no vacuum. The cell is a periodic stack of 16 Å of Si₀.₅Ge₀.₅(001), at Si's r²SCAN lattice in the plane, and 10 Å of amorphous HfO₂, of about 9.5 g/cm³, with 6 Å of amorphous SiO₂ between them on each side. The alloy is ordered, and its outermost plane on each face is all Si. The channel's two faces have 24 Si–O and 4 Si–H bonds, and 2 Si–Si between their own atoms. The film has just enough oxygen to close every shell. The learned potentials NEP89 and PET-MAD melted the film and cooled it over about 160 ps, with restraints that kept the faces' chosen bonds, the layers and a small dipole, and kept it from crystallising. It was chosen from several such quenches for a clean gap and a weak field in the channel, in r²SCAN, as HfO₂/SiO₂ on Si(001), whose elements were then changed. r²SCAN made and undid 12 defects in it, to let it settle, and relaxed its atoms and its period. A real interface has many local structures, and this is only one model.", "method": "Plane-wave PAW DFT in our DFT code, with waves that fade out about a cutoff of 510 eV and end at 561, the one k-point (¼, ¼, ¼) and 0.01 eV of Gaussian smearing. A model of springs sketched routes for this step, with its possible partners and the sides from which they meet. A learned potential followed those, and proposed 4 routes. The meta-GGA r²SCAN took a single point at each one's top, and relaxed the ends of each, with all atoms free in a fixed lattice. It ran a climbing-image nudged elastic band of five inner images on 2 of them, and the one with about the lowest top is given, with a preference for the named bonds and for low ends. The screened hybrid HSE06 then relaxed that route's ends and band again. The values in the double range-separated hybrid HISS are single points on HSE06's structures. A charge's periodic images are removed by this study's own solution of Komsa and Pasquarello's model for layered dielectrics. A band edge is the bulk's in the same functional, lined up by the potential in its layer. Every functional's start, top and end were solved with a search for lower electronic states. This is one step at one site of one model, and another mechanism can be lower. The energies have no vibrations, tunnelling or temperature.", "known_errors": "Against 10 measured activation energies of H₂'s reaction with dangling bonds and of the H's loss, with zero-point terms, HSE06 was 0.35 eV off on average (16% of their size). That missed our marks, but beat predicting no change between like cases. The others' mean misses were: HISS 0.36 eV (17%), r²SCAN 0.39 eV (18%). At the Si and Ge of a channel, its barriers counted from H₂ in the gas were on average 0.33 eV too low (21%), and its energies to free an H atom 0.48 eV too high (18%). Some of the measured barriers count from H₂ dissolved in the oxide, which could move that first error by 0.1 eV (6%) either way. Those are all in Si, SiGe, SiC or SiO₂, and no other material's, passivant's or step's energy was checked. This stack's HSE06 barrier for holes from amorphous HfO₂ into amorphous SiO₂, as a mean over its interfaces, is 0.54 eV (53%) under the median of 2 laboratories' measurements. This stack's HSE06 barrier for electrons from Si₀.₅Ge₀.₅ into amorphous SiO₂, as a mean over its interfaces, is 0.75 eV (24%) under one laboratory's measurement. In 162 cases drawn at random, a wider search from another seed found a top over 0.1 eV lower in r²SCAN for 11, by up to 1.05 eV (65% of its barrier). In 124 cases, VASP's r²SCAN barrier on the same structures differed by 0.01 eV on average (0.9%). A site alone was relaxed once from the clean stack's structure, with no search for lower forms. ", "notes": ["In r²SCAN another route's start, with the reactants placed otherwise, lies 0.29 eV under this one's, so the barrier from there is that much higher.", "In r²SCAN the end has a hole in the stack's own bands, or on atoms further from the site. Its energy then may depend on this thin cell, so no barrier or reaction energy uses it."], "conventions": "The reaction energy is the end's less the start's. Each is this route's own local minimum, with the reactants or the products side by side, and their lowest form can lie well under it. Atoms keep their numbers in the clean stack, but for added ones and the site's own H, which follow those, and z runs across the layers. Each near atom is given in one periodic image, so a bond may cross the cell's edge. An IAO charge is an atom's charge in our DFT code's intrinsic atomic orbitals. This thin cell's gap is wider than the bulk's, so it can hold a carrier on atoms that it would leave in a thick layer.", "bonds_in_HSE06": {"broken": ["Si6–H290", "O180–H291"], "formed": ["H290–H291"]}, "barrier_eV": {"HSE06": 1.21, "HISS": 1.36, "r²SCAN": 1.09}, "reverse_barrier_eV": {"HSE06": 0.34, "HISS": 0.33}, "reaction_energy_eV": {"HSE06": 0.86, "HISS": 1.03}, "eV over the neutral dangling bond alone, H₂ in the gas and a hole at the valence edge of Si₀.₅Ge₀.₅": {"start": {"HSE06": -0.26, "HISS": -0.49, "r²SCAN": 0.09}, "top": {"HSE06": 0.95, "HISS": 0.87, "r²SCAN": 1.18}, "end": {"HSE06": 0.6, "HISS": 0.54}}, "agreement_of_the_functionals": {"spread_of_the_barrier": "0.27 eV, or 22% of HSE06's barrier", "all_give_the_reaction_energy_one_sign": true}, "paths": {"HSE06": {"distance_along_it_angstrom": [0.0, 0.66, 1.42, 2.27, 3.02, 4.0, 5.35], "uncorrected_energy_eV": [0.0, 0.27, 0.52, 0.72, 1.21, 1.0, 0.95], "lengths_angstrom": {"Si6–H290": [1.48, 1.48, 1.48, 1.49, 1.64, 1.92, 2.63], "O180–H291": [0.99, 1.48, 1.99, 2.82, 3.26, 3.28, 2.56], "O213–H291": [1.7, 1.05, 0.98, 0.98, 1.41, 2.23, 2.45], "H290–H291": [2.93, 2.68, 2.15, 1.58, 0.91, 0.78, 0.75]}}, "r²SCAN": {"distance_along_it_angstrom": [0.0, 1.13, 2.5, 3.61, 4.76, 5.46, 6.21], "uncorrected_energy_eV": [0.0, 0.5, 1.1, 0.89, 0.75, 0.78, 0.74], "lengths_angstrom": {"Si6–H290": [1.48, 1.48, 1.65, 2.16, 2.96, 2.87, 2.67], "O180–H291": [1.0, 2.0, 3.17, 3.0, 2.85, 2.85, 2.49], "O213–H291": [1.69, 0.99, 1.42, 2.22, 2.5, 2.97, 2.45], "H290–H291": [2.9, 2.14, 0.9, 0.76, 0.75, 0.74, 0.74]}}}, "hydrogen's_vibrations_in_r²SCAN": {"moving_atoms_with_all_others_held": ["H290", "H291"], "harmonic_modes_per_cm": {"start": [590, 601, 682, 1307, 2238, 2971], "top": ["449i", 447, 776, 1151, 1562, 2157], "end": [168, 230, 298, 323, 503, 4357]}, "zero_point_energy_to_add_eV": {"barrier": {"H": -0.142, "D": -0.101}, "reverse_barrier": {"H": 0.013, "D": 0.009}, "reaction_energy": {"H": -0.156, "D": -0.11}}}, "rates": {"about": "Estimates as (kT/h) exp(−barrier/kT), with any zero-point term above, and with no entropy or tunnelling. They are for atoms that already lie as at that end, so the supply of a reactant isn't in them. A barrier under 0.15 eV has none, nor has a path with no top between its ends, or an end that is held or that lies over a dip. The isotope ratio is from the harmonic partition functions of the modes above. An error of 0.1 eV is a factor of 18 at 125 °C, and of 6 at 400 °C.", "forward at 125 °C": {"log10_per_second": {"HSE06": -0.6, "HISS": -2.5, "r²SCAN": 0.9}, "spread_in_decades": 3.4, "rate_over_that_with_D_for_every_moving_H": 3.6}, "forward at 400 °C": {"log10_per_second": {"HSE06": 5.2, "HISS": 4.0, "r²SCAN": 6.0}, "spread_in_decades": 2.0, "rate_over_that_with_D_for_every_moving_H": 2.3}, "reverse at 125 °C": {"log10_per_second": {"HSE06": 8.5, "HISS": 8.6}, "spread_in_decades": 0.1, "rate_over_that_with_D_for_every_moving_H": 1.9}, "reverse at 400 °C": {"log10_per_second": {"HSE06": 10.5, "HISS": 10.6}, "spread_in_decades": 0.1, "rate_over_that_with_D_for_every_moving_H": 1.9}}, "electrons_in_HSE06": {"gap of Si₀.₅Ge₀.₅, eV": 0.74, "start": {"iao_charges": {"H290": -0.1, "H291": 0.41, "Si6": 0.09, "O213": -0.91}}, "top": {"iao_charges": {"H290": -0.06, "H291": 0.26, "Si6": 0.16, "O213": -0.85}, "localised orbitals over the valence edge of Si₀.₅Ge₀.₅": [{"eV": 0.9, "spin": "both", "filling": 0.0, "largest_shares": {"Si6": 0.15, "Si5": 0.08, "Ge21": 0.03, "Ge31": 0.03}}]}, "end": {"iao_charges": {"H290": -0.02, "H291": 0.04, "Si6": 0.18, "O213": -0.93}, "localised orbitals over the valence edge of Si₀.₅Ge₀.₅": [{"eV": 0.1, "spin": "both", "filling": 0.0, "largest_shares": {"Si6": 0.33, "Ge31": 0.08, "Ge21": 0.05, "Si5": 0.05}}]}}, "ends_in_HSE06": {"start": [{"atom": "H290", "bonds_angstrom": {"Si6": 1.476}}, {"atom": "H291", "bonds_angstrom": {"O180": 0.995}}, {"atom": "Si6", "bonds_angstrom": {"H290": 1.476, "Si16": 2.323, "Ge9": 2.363, "Si5": 2.427}, "bond_angles_degrees": [105.8, 105.9, 109.0, 110.3, 111.8, 113.6]}, {"atom": "O213", "bonds_angstrom": {"Si131": 1.651, "Si257": 1.675}, "bond_angles_degrees": [139.2]}], "end": [{"atom": "H290", "bonds_angstrom": {"H291": 0.746}}, {"atom": "H291", "bonds_angstrom": {"H290": 0.746}}, {"atom": "Si6", "bonds_angstrom": {"Si16": 2.27, "Ge9": 2.353, "Si5": 2.437}, "bond_angles_degrees": [110.9, 111.4, 123.0]}, {"atom": "O213", "bonds_angstrom": {"Si131": 1.616, "Si257": 1.637}, "bond_angles_degrees": [145.0]}]}, "near_atoms_in_HSE06_angstrom": {"start": {"H291": [0.92, 1.62, -1.27], "H290": [0.44, -0.71, 0.43], "O213": [-0.45, 0.64, -1.49], "Si6": [-0.01, -1.13, 1.77], "Si131": [-0.18, -0.91, -2.02], "O276": [1.33, -1.46, -1.65], "Si257": [-1.73, 1.7, -1.29], "O161": [-1.43, -1.75, -1.48], "O117": [-2.3, 1.58, 0.2], "O180": [1.48, 2.43, -1.2], "Si16": [-0.81, 0.67, 3.0], "O177": [-0.98, 3.13, -1.52], "O258": [-0.39, -0.75, -3.66], "Si5": [-1.63, -2.92, 1.75], "O113": [3.43, 1.59, 0.14], "O223": [-2.99, 1.46, -2.27], "Ge9": [1.85, -1.95, 2.98], "O157": [3.16, 0.81, -2.36], "Si203": [3.2, 2.06, -1.37], "Si154": [0.48, 3.83, -1.44], "O111": [2.58, -3.14, 0.12], "O186": [1.06, 1.47, -4.15], "Si3": [3.72, 2.34, 1.58], "Ge21": [-2.2, -0.65, 4.38], "O171": [1.01, 4.36, -2.83], "Ge22": [0.63, -3.43, 4.41]}, "top, those over 0.1 Å from the start": {"H291": [0.0, 0.0, 0.0], "H290": [0.6, -0.44, 0.53], "O213": [-0.51, 0.43, -1.24], "Si6": [-0.09, -1.06, 1.88], "Si131": [-0.18, -1.01, -2.03], "O161": [-1.38, -1.91, -1.51], "O180": [1.68, 2.6, -1.02], "Si16": [-0.86, 0.77, 3.05], "O177": [-0.86, 3.01, -1.52], "O113": [3.61, 1.53, 0.13], "Si154": [0.61, 3.75, -1.41]}, "end, those over 0.1 Å from the start": {"H291": [1.18, 0.52, 0.33], "H290": [1.64, 0.13, 0.76], "O213": [-0.56, 0.53, -1.38], "Si6": [-0.23, -1.16, 2.1], "O161": [-1.39, -1.86, -1.46], "O117": [-2.37, 1.67, 0.19], "O180": [1.69, 2.65, -1.01], "Si16": [-0.86, 0.83, 2.98], "O177": [-0.89, 3.08, -1.51], "Si5": [-1.78, -3.02, 1.76], "O113": [3.67, 1.59, 0.1], "Si154": [0.59, 3.78, -1.41], "Ge21": [-2.13, -0.75, 4.29]}}, "other_routes_in_r²SCAN": ["Its top lies 0.09 eV over the given one's."], "in_a_second_code_eV": {"about": "r²SCAN single points on the same structures, over the start and uncorrected.", "VASP 6.6.1": {"top": 1.11, "end": 0.76}, "our DFT code": {"top": 1.1, "end": 0.73}}, "run_times": ["r²SCAN relaxation in our DFT code (289 atoms): 192 s on 16 vCPUs (AMD EPYC).", "r²SCAN single point with a search for lower states in our DFT code, 4 runs (289 to 290 atoms): 235 to 736 s each on 32 vCPUs (AMD EPYC, Intel Xeon).", "searches for saddles and their ends with a learned potential, and not DFT (290 atoms): 34 s on one shared H100.", "r²SCAN single point in our DFT code, 4 runs (290 atoms): 86 to 397 s each on 16 vCPUs (AMD EPYC, Intel Xeon, Intel Xeon 6975P-C).", "r²SCAN relaxation of a reaction's end in our DFT code, 8 runs (290 atoms): 233 to 1,257 s each on 16 vCPUs (AMD EPYC, AMD EPYC 9755, Intel Xeon).", "r²SCAN elastic band in our DFT code, 2 runs (290 atoms): 1,142 to 2,734 s each on 32 vCPUs (AMD EPYC, Intel Xeon).", "r²SCAN relaxation of a reaction's end in our DFT code (288 atoms): 21 s on one H100.", "r²SCAN single point with a search for lower states in our DFT code (288 atoms): 21 s on one H100.", "HSE06 relaxation in our DFT code (289 atoms): 46 s on one H200.", "HSE06 single point with a search for lower states in our DFT code (289 atoms): 80 s on one H200.", "HSE06 relaxation of a reaction's end in our DFT code, 2 runs (290 atoms): 378 to 553 s each on 32 vCPUs (AMD EPYC).", "HSE06 elastic band in our DFT code (290 atoms): 289 s on one H100.", "HSE06 single point with a search for lower states in our DFT code, 4 runs (288 to 290 atoms): 84 to 99 s each on one H100.", "HSE06 relaxation of a reaction's end in our DFT code (288 atoms): 49 s on one H100.", "HISS single point with a search for lower states in our DFT code, 4 runs (288 to 290 atoms): 102 to 137 s each on one H100.", "HISS single point with a search for lower states in our DFT code (289 atoms): 98 s on one H200.", "r²SCAN displacements of hydrogen in our DFT code, 3 runs (290 atoms): 767 to 1,359 s each on 16 vCPUs (AMD EPYC, Intel Xeon)."]}